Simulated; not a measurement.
{"formula": "FeNi", "space_group": "P-6m2", "property": "magnetocrystalline anisotropy and orbital moments", "method": {"name": "r²SCAN with spin–orbit coupling, in the projected form, by second variation, summed by tetrahedra", "program": "dft", "known_error": "On 20 ferromagnetic metals in our tests, given their measured structures and orders, it had the measured easy direction for 16 and the anisotropy constant within a factor of two for 10, but another order can reverse its sign. r²SCAN has no unique form for spins that can tilt. On 60 random magnets with small cells, in the DFT code but with smearing, older PAW data and coarser k-meshes, the spin–orbit part in its multicollinear form, which we trust less, differed from the projected form's by a median of 21%, and had the other sign for 6. In the projected form, second variation came within 10% of self-consistent runs for 56 of the 58 of those that had both."}, "notes": ["The anisotropy is for 0 K, and includes the dipolar energy. We haven't tested the orbital moments against measurements.", "The remaining notes are on the crystal's structure and ground state.", "r²SCAN puts the magnetic metals Cr, Fe and Co too low in energy beside many of their compounds, so one that has been made can seem unstable, most of all where that element is among its competing phases.", "r²SCAN can give a metal moments that are too large, or that the real one lacks, and can choose the wrong order."], "caution": "The crystal's structure or ground state is in some doubt; see the notes after the results.", "structure": {"cell": {"a": 2.496, "c": 4.124}, "sites": [["Fe", "1a", 0, 0, 0], ["Ni", "1d", "1/3", "2/3", 0.5]], "relaxed_in": "r²SCAN", "starting_structure": "a calculated one from the Alexandria database"}, "values": {"anisotropy_constant_MJ_per_m3": -1.93, "anisotropy_energy_meV_per_magnetic_atom": -0.13, "easy_plane_at_right_angles_to": "c", "direction_is_clear_of_the_k_point_error": true, "field_that_turns_it_out_of_the_plane_T": 2.7, "spin_magnetisation_T": 1.79, "orbital_moments_μB": {"spins along c": {"Fe": 0.057, "Ni": 0.05}, "spins along a": {"Fe": 0.052, "Ni": 0.051}}}, "measured": ["Measured on FeNi (L1_0, P4/mmm): magnetic anisotropy constant 1.3 MJ/m³ (uniaxial Ku, partially ordered, order parameter 0.4).", "Measured on FeNi (L1_0, P4/mmm): magnetic anisotropy constant 1.3 MJ/m³ (298 K).", "Measured on Ni50Fe50 (Fm-3m): saturation magnetisation 1.6 T (nominal composition, typical value).", "Measured on Fe50Ni50 (Fm-3m): saturation magnetisation 1.6 T (300 K, saturation flux density, quasi-static)."], "ground_state": {"method": "r²SCAN", "program": "dft", "energy_above_hull_meV_per_atom": 122, "magnetic_order": "ferromagnetic"}, "notes_on_the_results": {"notes": ["Spin–orbit coupling is added to the collinear state by second variation. In r²SCAN the spin moments within atomic spheres are Fe 2.82, Ni 0.79 μB. The magnetic atoms are taken to be those of Fe and Ni.", "The spins lie in the plane at right angles to c. Along c they cost 0.134 meV per magnetic atom more, so K = −1.93 MJ/m³, to within about 0.25 from the k-points and how they are summed.", "In meV per magnetic atom, the energy along a less that along c is made of −0.109 from spin–orbit coupling in second variation with smearing, +0.002 from removing the smearing and −0.027 from the dipolar fields between the atoms (without a sample's shape). Half the change in each element's spin–orbit energy is Fe +0.008, Ni −0.115. That splits what two elements cause together equally between them, and would add up to the first part if second order were exact.", "Orbital moments are means over a site's atoms, projected on orthogonalised (Löwdin) atomic orbitals, in second variation, and positive where parallel to the atom's spin.", "As a magnet it has no easy axis, and so no magnetic hardness.", "The dipolar part is summed over the spin density of the run without spin–orbit coupling. It leaves out each atom's field on itself, taking an atom to be all the points that lie nearest to it.", "In its projected form, r²SCAN sees the spin density only along the direction that is being tested, so a tilt of the spins away from that direction has no exchange field.", "The finest k-mesh has 54,675 points. The directions' energies are summed on it by tetrahedra, which have no smearing but converge more slowly with the k-mesh. The density, the spin and orbital moments and the elements' shares have a Gaussian smearing of 0.1 eV. The PAW data and the cutoff, of 561 eV, are the defaults of the DFT code.", "The remaining notes are on the crystal's structure and ground state.", "The crystal lies 122 meV per atom above another structure of this formula, a measured one (COD 9010017) in space group P4/mmm."]}, "run_times": {"this_property": ["r²SCAN single point (2 atoms, 2,025 k-points, spin-polarised): 7 s on 4 vCPUs (Intel Xeon).", "NumPy and SciPy, dipolar sum over the spin density: 1 s on 4 vCPUs (Intel Xeon).", "r²SCAN single point with force-theorem magnetic anisotropy, continued from the converged state, 2 runs (2 atoms, 2,025 k-points, spin-polarised): 40 s (16,200-point k-mesh for the non-self-consistent bands) and 81 s (54,675-point k-mesh for the non-self-consistent bands) on 4 vCPUs (Intel Xeon).", "Together these used 8.6 vCPU-minutes."]}}